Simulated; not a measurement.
{"formula": "Ag2VSe4", "space_group": "P-42m", "property": "electric field gradients and quadrupole couplings", "method": {"name": "r²SCAN+rVV10", "program": "dft", "known_error": "In our tests on 74 crystals, 83 quadrupole couplings of various elements lay typically 10% from the measured ones, and within 25% four times in five, though small ones can be far off."}, "notes": ["The gradients are for atoms at rest. Vzz is the tensor's principal value of largest size. A coupling is the size of eQVzz/h, for the isotope's tabulated quadrupole moment Q (Stone, IAEA, INDC(NDS)-0833, 2021)."], "caution": "Some of these results are doubtful; see the notes after them.", "values": {"sites": {"Ag": {"Vzz_1e21_V_per_m2": -5.26, "asymmetry": 0.14}, "V": {"Vzz_1e21_V_per_m2": -3.65, "asymmetry": 0.0, "Vzz_axis": "along c", "isotope": "51V", "quadrupole_coupling_size_MHz": 4.59, "highest_NQR_line_MHz": 0.984}, "Se": {"Vzz_1e21_V_per_m2": -11.9, "asymmetry": 0.8}}}, "structure": {"cell": {"a": 5.896, "c": 5.432}, "sites": [["Ag", "2e", 0.5, 0, 0], ["V", "1a", 0, 0, 0], ["Se", "4n", 0.2124, 0.2124, 0.2728]], "relaxed_in": "r²SCAN+rVV10", "starting_structure": "a calculated one from the Alexandria database"}, "ground_state": {"method": "r²SCAN+rVV10", "program": "dft", "energy_above_hull_meV_per_atom": 119, "magnetic_order": "none"}, "notes_on_the_results": {"notes": ["By Löwdin's projections, V's d orbitals hold 3.86 electrons, and dxy + dx²−y² − (dxz + dyz)/2 − dz² is −0.12, with z along the axis of Vzz. These counts move charge from anions to cations, so they compare only between sites with like neighbours, and to about 0.03 electron. A positive imbalance makes Vzz more positive, but uneven p orbitals, which aren't counted, often outweigh it.", "At Ag and Se, a coarser mesh of k-points may change the gradient by up to a quarter, or by 0.04 × 10²¹ V/m² where it is small.", "Where the asymmetry is near 1, Vzz's sign and axis say little."]}, "run_times": {"this_property": ["r²SCAN+rVV10 single point with electric field gradients, 2 runs (7 atoms): 16 s (972 k-points) and 20 s (2,000 k-points) on 16 vCPUs (AMD EPYC).", "r²SCAN+rVV10 single point (7 atoms, 432 k-points): 34 s on 4 vCPUs (AMD EPYC).", "Together these used 12 vCPU-minutes."]}}